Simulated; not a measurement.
{"formula": "Sr2PtO3", "space_group": "Immm", "property": "elastic stiffness", "method": {"name": "r²SCAN, from the stresses under strains of about 1% with the atoms relaxed, at 0 K", "program": "dft", "known_error": "In our tests of r²SCAN on semiconductors and insulators without moments, the bulk modulus was typically 6% from the measured one (167 crystals), and the shear modulus 4%, mostly too high (57)."}, "notes": ["The constants are the independent ones, in Voigt's notation, with x along a and y in the plane of a and b.", "The first three moduli are a polycrystal's, as Hill's means of Reuss's and Voigt's bounds, and they give the sound speeds and the Debye temperature. The hydrostatic bulk modulus is a single crystal's, in the limit of zero pressure. The minimum conductivity is Cahill's estimate of what vibrations alone would carry in the same solid fully disordered, at high temperature, and isn't the crystal's.", "An elastically stable crystal can still have unstable vibrations.", "The values leave out spin–orbit coupling."], "caution": "The crystal's structure or ground state is in some doubt; see the notes after the results.", "structure": {"cell": {"a": 3.579, "b": 4.001, "c": 12.78}, "sites": [["Sr", "4i", 0, 0, 0.3532], ["Pt", "2a", 0, 0, 0], ["O", "2d", 0.5, 0, 0.5], ["O", "4i", 0, 0, 0.1611]], "relaxed_in": "r²SCAN", "starting_structure": "a calculated one, made by putting other elements into a structure from the Materials Project or the Crystallography Open Database and relaxing it with the learned potential PET-OMat"}, "values": {"bulk_modulus_GPa": 114, "shear_modulus_GPa": 64.2, "young_modulus_GPa": 162, "poisson_ratio": 0.26, "elastically_stable": true, "elastic_constants_GPa": {"C11": 145, "C12": 43.2, "C13": 59.1, "C22": 356, "C23": 53.1, "C33": 279, "C44": 65.7, "C55": 44.5, "C66": 37.6}, "density_g_per_cm3": 7.59, "hydrostatic_bulk_modulus_GPa": 106, "bulk_modulus_bounds_GPa": [106, 121], "shear_modulus_bounds_GPa": [57.3, 71.2], "universal_anisotropy_index": 1.4, "bulk_over_shear_modulus": 1.77, "young_moduli_along_x_y_z_GPa": [129, 338, 251], "linear_compressibilities_along_x_y_z_per_TPa": [5.51, 1.83, 2.07], "longitudinal_sound_speed_km_per_s": 5.12, "transverse_sound_speed_km_per_s": 2.91, "mean_sound_speed_km_per_s": 3.23, "debye_temperature_K": 388, "minimum_lattice_thermal_conductivity_W_per_m_K": 0.99}, "ground_state": {"method": "r²SCAN", "program": "dft", "energy_above_hull_meV_per_atom": 22, "magnetic_order": "none"}, "notes_on_the_results": {"notes": ["The remaining notes are on the crystal's structure and ground state.", "The crystal's relaxation began in space group Imm2 with 6 atoms in the primitive cell, and ended within 0.03 Å of the higher symmetry of space group Immm.", "In our tests on compounds of Rh, Ir, Pd, Pt or Au with oxygen or a halogen, so narrow a gap in r²SCAN was typically 45 to 65% narrower than HSE06's, which may itself be too wide."]}, "run_times": {"this_property": ["r²SCAN relaxation in a fixed cell for the elastic constants, 6 runs (6 atoms, 576 k-points, 4 steps): 23 s to 2.1 min each on 4 vCPUs, summing to 5.5 min."]}}